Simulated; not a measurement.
{"material": "amorphous C₅₀Si₅₀ at 2.591 g/cm³", "family": "covalent amorphous films", "design": {"base": "C", "second": "Si", "second_percent": 50, "third": null, "third_percent": 0, "fourth": null, "fourth_percent": 0, "packing": 100}, "nominal_atomic_percent": {"C": 50.0, "Si": 50.0}, "method": "One cell of this glass, which learned potentials quenched from the melt and DFT then relaxed. One cell's values scatter about the glass's. Springs hindered gas molecules from forming while it was hot, and where there is Si they also hinder any O from bonding to C or H. The density is an input. So fast a quench leaves far more dangling bonds than a real film has, and the composition may really crystallise or unmix. VASP then calculated the cells in r²SCAN+rVV10 at one k-point, without spin. A cell counts as relaxed if no force is over 0.15 eV/Å. A learned potential proposes how the ions follow a strain or a field, and directions in which it slides are pinned. That can leave one cell's modulus a fifth too high. The moduli are Voigt's averages, an upper bound. Neighbours are counted within 0.4 Å of the sum of their covalent radii but not across four-membered rings, and their means are over the atoms other than hydrogen. The mean bond length averages each kind of bond's median, and leaves out bonds to hydrogen. The formation energy is from the elements' crystals and molecules, whose runs had their own cutoff and k-meshes, with no correction. The electrons' responses are plain r²SCAN's. The spectrum is of independent electrons on a finer mesh, with the empty bands raised by HSE06's shift. The index is at 633 nm, from ε∞ in a finite field, with that spectrum's dispersion. A defect's absorption can pull a cell's index below √ε∞.", "check_against_measurements": {"summary": "Against measurements on deposited films, at their measured densities, this method's mean error, and its root-mean-square error in a change, were: Young's modulus 15% high and 31% (9 cases, and 4 with no value); index 31% high and 76% (10 cases, and 7 with no value); dielectric constant κ 4% low and 23% (13 cases, and 1 with no value). Over amorphous materials of all sorts, they were 1% high and 2% for 50 bond lengths, and 1% high and 13% for 53 coordination numbers. The index did no better than predicting no change. No formation energy or thermal conductivity was compared.", "properties": {"Young's modulus": {"bar": "missed, with an error in a change of 31%, against a bar of 22% and 143% for predicting no change", "least_change_taken_as_resolved": "37%"}, "dielectric constant κ": {"bar": "missed, with an error in a change of 23%, against a bar of 15% and 40% for predicting no change", "least_change_taken_as_resolved": "27%"}, "mean bond length": {"bar": "missed, with an error in a change of 2.7% among films, against a bar of 2% and 22% for predicting no change", "least_change_taken_as_resolved": "4%"}, "mean coordination number": {"bar": "missed, with an error in a change of 13% (15% among films), against a bar of 10% and 69% for predicting no change", "least_change_taken_as_resolved": "17%"}}, "failed": {"refractive index": "an error in a change of 76%, against a bar of 3.5% and 18% for predicting no change"}}, "atoms_in_the_cell": {"C": 50, "Si": 50}, "density_g_per_cm3": 2.591, "youngs_modulus_gpa": 247.363, "mean_coordination": 3.9, "mean_bond_length_angstrom": 1.942, "formation_energy_ev_per_atom": 0.235, "pressure_gpa": -13.266, "static_dielectric_constant": 12.332, "refractive_index": 2.938, "bulk_modulus_gpa": 108.674, "shear_modulus_gpa": 110.368, "electronic_dielectric_constant": 7.641, "hse06_gap_between_levels_at_gamma_ev": 1.122, "failures": [], "structure_from_the_learned_potential": {"cubic_cell_side_angstrom": 10.871, "positions_angstrom": {"C": [[2.854, 1.789, 2.041], [2.498, 0.861, 4.756], [2.475, 9.062, 9.252], [3.316, 7.986, 1.31], [7.899, 2.879, 3.713], [1.07, 7.206, 3.492], [10.867, 1.944, 2.713], [1.462, 4.124, 0.843], [1.839, 0.723, 7.727], [6.809, 10.474, 0.271], [4.422, 9.973, 6.646], [8.871, 4.601, 9.392], [1.956, 8.797, 6.213], [3.199, 3.256, 6.292], [0.515, 7.201, 0.755], [7.483, 5.955, 4.217], [6.759, 1.912, 8.948], [1.637, 5.953, 6.06], [4.894, 10.289, 2.44], [9.136, 7.758, 2.436], [4.912, 4.106, 2.962], [4.148, 7.128, 4.146], [7.293, 4.941, 1.309], [3.449, 2.246, 5.007], [8.342, 3.755, 6.786], [7.444, 0.796, 6.049], [4.218, 6.576, 7.065], [4.137, 0.189, 9.828], [10.113, 0.902, 5.462], [1.736, 4.256, 3.843], [5.561, 4.766, 8.552], [5.63, 2.123, 0.591], [3.365, 2.973, 9.516], [0.584, 3.229, 7.229], [10.401, 7.744, 8.755], [4.864, 1.62, 4.711], [7.461, 6.744, 7.436], [8.271, 8.828, 5.253], [1.097, 1.114, 10.696], [5.295, 8.146, 9.446], [7.573, 9.74, 8.261], [6.533, 8.113, 2.351], [9.604, 1.502, 8.474], [5.839, 4.483, 5.544], [8.21, 7.597, 10.432], [8.472, 10.753, 2.908], [8.861, 2.181, 0.567], [9.863, 4.819, 2.167], [0.716, 10.051, 2.458], [2.949, 6.017, 9.758]], "Si": [[7.818, 0.654, 7.961], [0.611, 0.84, 4.138], [5.045, 0.232, 0.685], [1.603, 5.763, 0.163], [3.533, 7.812, 10.366], [10.52, 6.595, 2.304], [7.89, 7.729, 3.811], [5.539, 3.997, 1.155], [4.638, 8.296, 2.525], [6.835, 9.984, 2.113], [2.336, 2.644, 0.254], [0.07, 1.332, 7.153], [2.231, 0.033, 9.493], [7.658, 7.027, 1.255], [1.542, 4.145, 5.804], [7.015, 9.038, 9.878], [8.62, 10.579, 4.912], [7.228, 1.451, 10.773], [5.699, 6.677, 8.234], [3.188, 3.225, 3.332], [10.067, 8.196, 10.56], [4.581, 4.596, 6.817], [4.243, 4.613, 9.942], [1.153, 0.839, 1.696], [2.597, 10.578, 6.292], [7.472, 5.322, 6.041], [2.385, 6.06, 4.096], [0.936, 7.532, 5.334], [1.619, 8.299, 1.988], [5.482, 5.649, 4.112], [2.351, 2.584, 7.852], [10.182, 1.463, 10.24], [2.529, 6.364, 7.835], [0.517, 3.785, 2.432], [9.78, 9.54, 2.0], [3.84, 0.668, 3.292], [4.323, 9.573, 8.632], [5.985, 3.072, 4.195], [9.747, 3.519, 8.025], [5.625, 0.395, 5.884], [8.823, 6.598, 8.915], [7.204, 3.74, 8.506], [1.259, 8.173, 8.149], [8.425, 2.323, 5.483], [8.826, 4.205, 0.458], [7.861, 8.518, 6.969], [4.922, 1.873, 9.665], [8.17, 4.655, 3.009], [8.968, 1.695, 2.474], [3.806, 7.996, 5.9]]}}, "structure_relaxed_by_dft": {"cubic_cell_side_angstrom": 10.871, "positions_angstrom": {"C": [[2.855, 1.793, 2.038], [2.504, 0.858, 4.765], [2.477, 9.069, 9.263], [3.301, 7.915, 1.322], [7.898, 2.884, 3.707], [1.045, 7.205, 3.5], [10.855, 1.959, 2.728], [1.46, 4.133, 0.842], [1.849, 0.728, 7.733], [6.828, 10.479, 0.268], [4.421, 9.956, 6.648], [8.861, 4.609, 9.391], [1.926, 8.801, 6.239], [3.212, 3.259, 6.292], [0.511, 7.217, 0.76], [7.465, 5.961, 4.216], [6.76, 1.914, 8.932], [1.622, 5.965, 6.075], [4.889, 10.265, 2.426], [9.136, 7.767, 2.436], [4.905, 4.11, 2.954], [4.146, 7.112, 4.141], [7.291, 4.953, 1.31], [3.457, 2.242, 5.011], [8.351, 3.757, 6.784], [7.437, 0.8, 6.044], [4.223, 6.559, 7.065], [4.146, 0.185, 9.824], [10.108, 0.918, 5.47], [1.745, 4.255, 3.85], [5.562, 4.764, 8.554], [5.63, 2.119, 0.586], [3.366, 2.969, 9.52], [0.586, 3.245, 7.23], [10.383, 7.751, 8.746], [4.87, 1.603, 4.691], [7.458, 6.738, 7.432], [8.282, 8.816, 5.253], [1.098, 1.131, 10.699], [5.294, 8.143, 9.456], [7.557, 9.738, 8.252], [6.54, 8.106, 2.358], [9.61, 1.514, 8.478], [5.855, 4.452, 5.54], [8.204, 7.587, 10.429], [8.462, 10.761, 2.914], [8.864, 2.194, 0.562], [9.857, 4.827, 2.157], [0.724, 10.064, 2.48], [2.941, 6.017, 9.75]], "Si": [[7.83, 0.65, 7.95], [0.609, 0.841, 4.148], [5.053, 0.223, 0.669], [1.616, 5.784, 0.186], [3.52, 7.814, 10.361], [10.511, 6.6, 2.299], [7.889, 7.733, 3.801], [5.538, 4.007, 1.145], [4.645, 8.272, 2.52], [6.844, 9.984, 2.107], [2.353, 2.638, 0.269], [0.084, 1.337, 7.166], [2.235, 0.041, 9.5], [7.672, 7.017, 1.251], [1.55, 4.15, 5.818], [7.019, 9.027, 9.877], [8.626, 10.575, 4.917], [7.23, 1.454, 10.767], [5.695, 6.677, 8.237], [3.198, 3.224, 3.334], [10.063, 8.17, 10.547], [4.6, 4.602, 6.813], [4.239, 4.621, 9.944], [1.136, 0.857, 1.703], [2.595, 10.575, 6.3], [7.47, 5.312, 6.042], [2.385, 6.054, 4.083], [0.968, 7.542, 5.33], [1.604, 8.307, 1.992], [5.477, 5.623, 4.108], [2.358, 2.583, 7.854], [10.184, 1.49, 10.236], [2.532, 6.378, 7.849], [0.515, 3.788, 2.431], [9.773, 9.556, 1.993], [3.841, 0.662, 3.29], [4.322, 9.563, 8.63], [5.989, 3.063, 4.183], [9.752, 3.539, 8.028], [5.627, 0.378, 5.881], [8.814, 6.592, 8.902], [7.204, 3.739, 8.513], [1.254, 8.165, 8.154], [8.429, 2.326, 5.48], [8.829, 4.218, 0.452], [7.872, 8.511, 6.97], [4.927, 1.877, 9.657], [8.161, 4.666, 3.007], [8.956, 1.703, 2.473], [3.817, 7.993, 5.903]]}}, "run_times": ["melt and quenches on learned NEPs in LAMMPS, and an anneal on PET-MAD-S 1.6, 6 runs (100 atoms): 2,509 to 3,998 s each on 4 vCPUs (AMD EPYC, Intel Xeon).", "r²SCAN+rVV10 relaxation in VASP, 5 runs (100 atoms): 303 to 1,080 s each on 16 vCPUs (AMD EPYC, Intel Xeon).", "r²SCAN response to a field in VASP, with no result: 94 s on 16 vCPUs (AMD EPYC).", "r²SCAN+rVV10 elastic constants in VASP, 5 runs (100 atoms): 445 to 1,063 s each on 16 vCPUs (AMD EPYC, Intel Xeon).", "HSE06 levels in VASP, 3 runs (100 atoms): 75 to 679 s each on 16 vCPUs (AMD EPYC).", "r²SCAN optical spectrum in VASP, 3 runs (100 atoms): 379 to 546 s each on 16 vCPUs (AMD EPYC).", "r²SCAN response to a field in VASP, 2 runs (100 atoms): 1,049 to 1,694 s each on 16 vCPUs (AMD EPYC).", "r²SCAN+rVV10 force constants in VASP, 2 runs (100 atoms): 619 to 676 s each on 16 vCPUs (AMD EPYC, Intel Xeon)."]}